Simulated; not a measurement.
{"step": "CH2* → CH* + H*", "covered_by": "I*, 6 in the cell, or 5.8 a nm²", "face": "Ir(111)", "about": "Part of a network of reactions for the thermal atomic layer deposition of Ir on itself. The slab was cut from the crystal at rev-vdW-DF2's lattice (a = 3.859 Å), and is 11.1 Å thick, with its lowest 67% of atoms held. In rev-vdW-DF2's tests of this slab with Cl, CO and an adatom, a finer k-mesh than the energies' moved an energy of adsorption by up to 0.02 eV (1.0%), a wider cell (where the site was the same) by 0.05 eV (2.3%), and more held layers by 0.06 eV (2.9%), where the percentages are of those energies' mean size.", "method": "Plane-wave PAW DFT in our DFT code. rev-vdW-DF2 made the structures and vibrations, from starts that learned potentials proposed, and r²SCAN+rVV10, optB88-vdW and RPBE are single points on those structures. optB88-vdW is close kin to rev-vdW-DF2, so their agreement shows little. RPBE has no dispersion, so it binds large fragments too weakly, to the slab and to each other. A star marks what is adsorbed. Energies are electronic, with no zero-point energy unless they say so. PET-MAD ran with D3 dispersion. The slab is Ir96, with its lowest 64 atoms held, in a cell of 1.03 nm² by 27.5 Å, with a dipole correction. Its k-mesh is 2×2 shifted for structures and 3×3 shifted for energies, which are extrapolated from a Gaussian smearing of 0.2 eV. Each energy had a search for lower electronic states. rev-vdW-DF2's also tested for a magnet, and the other methods have spin only where it found one. In a bond or a structure the slab's atoms are marked (s) and the layer's (l), and z is from the slab's highest atom under the layer alone. Atoms count as bonded within 1.22 times the sum of their covalent radii plus 0.1 Å, and hollows of different stacking aren't told apart. Wavenumbers are with the slab held still, so by the reduced mass the stretch of a bond to one of its atoms is too low, by up to about half where that atom is much the lighter. The layer is held still too, so the stretch of a heavy atom's bond to one of its light atoms can be several times too low. The layer's copies are spectators, and whatever the equation names is added to them. Every structure has that same count, which stay whole on the slab but are arranged anew, and its energy is taken against the layer alone, as its own search arranged it, which needn't be the lowest way. What is added can squeeze the spectators into the rest of a small cell, which can cost more than on a wide face at this coverage. Only a metal atom that is added, bare or in a complex, may bond to spectators, and not if one of its ligands is their like. Any other bond to one counts as another species, and so as another step. Whether such a layer would form, or last at a process's temperature, isn't tested here. Each reactant and product is at its lowest found, in a cell of its own with the whole layer.", "the_layer_alone_in_rev-vdW-DF2": {"copies_by_their_bonds": {"I to 3 Ir": 4, "I to 2 Ir": 1, "I to 1 Ir": 1}}, "search": "The learned potential PET-MAD began 18 scans and 40 guesses with the bonds half made, tried tops in 80 further arrangements of the spectators, and refined the lowest. DFT tried 3 of its lowest paths, and a lower one may exist. Moves between sites, of the spectators too, are taken to be faster than the step.", "known_errors": ["Against 15 barriers of small molecules on Ru, Rh, Ir and NiAl, derived from measurements (three are those of functionals that match molecular beams, one of them RPBE), the mean absolute error was 0.41 eV (46% of the mean size) in rev-vdW-DF2, 0.50 (55%) in r²SCAN+rVV10, 0.35 (39%) in optB88-vdW and 0.16 (18%) in RPBE. On average rev-vdW-DF2 put the 7 from the gas 0.56 eV (77%) too low, the 5 splittings on the surface 0.29 eV (31%) too low and the 3 recombinations 0.28 eV (22%) too high. In rev-vdW-DF2, 29 differences between them of over 0.2 eV (0.87 on average) were 58% off, and 86% had the right sign. So rev-vdW-DF2 missed our pass mark (0.2 eV and 25%, with differences under 50% off and 85% right in sign). RPBE met it. Trends between faces are barely tested. No measured case had a halogen, a precursor or a large ligand, or was on Mo or a silicide.", "That check is of clean faces. Among spectators only two values were checked, water's binding among O on Ru and CO's barrier to burning among O on Rh (with 0.44 of a layer, against the measured 0.5), and the mean absolute error was 0.18 eV (20% of the mean size) in rev-vdW-DF2, 0.33 (37%) in r²SCAN+rVV10, 0.18 (21%) in optB88-vdW and 0.27 (30%) in RPBE. These are too few for a pass.", "A lower arrangement may exist. A fragment that is no step's reactant has seldom had such a start.", "Of 161 random states and tops on covered faces, a search twice as long from another seed found one lower by over 0.1 eV for 29 (18%), by 1.12 eV at most, and only a higher one for 25. It found one for 1 of the 2 that had none.", "In 14 random cases with no spin in the narrower cells, VASP's r²SCAN+rVV10 gave the saddles' heights over their two ends within 0.008 eV of this program's on average (1.0% of their mean size), and 0.04 eV at worst."], "outcome": "The top is a saddle that was converged on DFT's forces, with a negative curvature along its mode. DFT relaxations from its two sides gave the structures before and after it. Those could stop at 0.05 eV/Å, so either may be a shelf and no true minimum. The saddle's mode hardly changes the reacting C–H distance, so it's mainly another motion, such as a turn, a slide or an approach to the slab.", "top_above_the_reactants_eV": {"covered": {"rev-vdW-DF2": 0.13, "r²SCAN+rVV10": 0.1, "optB88-vdW": 0.17, "RPBE": 0.13, "range": "0.07 eV, 53% of their mean size (0.07 eV without RPBE)"}, "clean": {"rev-vdW-DF2": 0.07, "r²SCAN+rVV10": 0.06, "optB88-vdW": 0.11, "RPBE": 0.1}}, "top_above_the_products_eV": {"covered": {"rev-vdW-DF2": 0.78, "r²SCAN+rVV10": 0.86, "optB88-vdW": 0.75, "RPBE": 0.73, "range": "0.13 eV, 17% of their mean size (0.11 eV without RPBE)"}, "clean": {"rev-vdW-DF2": 0.82, "r²SCAN+rVV10": 0.91, "optB88-vdW": 0.78, "RPBE": 0.77}}, "reaction_energy_eV": {"covered": {"rev-vdW-DF2": -0.65, "r²SCAN+rVV10": -0.76, "optB88-vdW": -0.58, "RPBE": -0.6, "range": "0.18 eV, 28% of their mean size (0.18 eV without RPBE)", "signs": "agree"}, "clean": {"rev-vdW-DF2": -0.74, "r²SCAN+rVV10": -0.85, "optB88-vdW": -0.67, "RPBE": -0.67}}, "rise_of_the_top_from_the_clean_face_eV": {"rev-vdW-DF2": 0.49, "r²SCAN+rVV10": 0.53, "optB88-vdW": 0.45, "RPBE": 0.57, "range": "0.12 eV, 24% of their mean size (0.08 eV without RPBE)", "signs": "agree"}, "rates": {"about": "By transition-state theory, at kT/h over the highest in free energy of the top and the two sides, with no tunnelling, diffusion or count of equivalent paths. Where two fragments meet, a constant is per site, and is to be multiplied by both coverages. The adsorbate's atoms vibrate harmonically on a rigid slab, with imaginary modes and those under 50 cm⁻¹ raised to that, which understates the entropy of what is loosely bound. They leave out the layer's own vibrations and the entropy of its arrangements.", "°C": [200, 300, 400], "forward": {"rev-vdW-DF2_zero_point_change_to_the_top_eV": -0.06, "rev-vdW-DF2_prefactor_over_the_top_at_300_°C_per_s": "6.1e+12", "log10_rate_constant_per_s": {"rev-vdW-DF2": [12.0, 12.2, 12.3], "r²SCAN+rVV10": [12.3, 12.5, 12.5], "optB88-vdW": [11.6, 11.8, 12.0], "RPBE": [12.0, 12.2, 12.3], "range": [0.7, 0.7, 0.5], "range_without_RPBE": [0.7, 0.7, 0.5]}}, "backward": {"rev-vdW-DF2_zero_point_change_to_the_top_eV": 0.04, "rev-vdW-DF2_prefactor_over_the_top_at_300_°C_per_s": "6.3e+12", "log10_rate_constant_per_s": {"rev-vdW-DF2": [4.0, 5.6, 6.7], "r²SCAN+rVV10": [3.3, 4.9, 6.1], "optB88-vdW": [4.4, 5.9, 6.9], "RPBE": [4.6, 6.0, 7.0], "range": [1.3, 1.1, 0.9], "range_without_RPBE": [1.1, 1.0, 0.8]}}}, "in_rev-vdW-DF2": {"apart": {"CH2*": "C to 2 Ir", "CH*": "C to 3 Ir", "H*": "H to 1 Ir"}, "along_the_path": {"before": {"eV_against_the_top_on_the_structures_mesh": -0.1, "parting_C1–H2_Å": 1.1, "bonded": "C to 2 Ir"}, "top": {"eV_against_the_top_on_the_structures_mesh": 0.0, "parting_C1–H2_Å": 1.15, "bonded": "C to 3 Ir"}, "after": {"eV_against_the_top_on_the_structures_mesh": -0.52, "parting_C1–H2_Å": 2.22, "bonded": "C to 3 Ir; H to 1 Ir"}}, "at_the_top": {"bonds_to_the_slab_Å": {"C1–Ir(s)": [2.03, 2.08, 2.42]}, "own_bonds_Å": {"C1–H2": 1.15, "C1–H3": 1.1}, "bader_charge_e": -0.24, "bader_charges_e": {"C1": -0.33, "H2": 0.02, "H3": 0.07}, "work_function_eV": {"the_layer_alone": 4.55, "with_it": 4.68}, "wavenumbers_cm-1": "165i 409 531 563 634 848 1375 2460 2934", "to_the_nearest_spectators_Å": ["H2–I(l) 3.13", "H2–I(l) 3.28", "C1–I(l) 3.51"], "structure_Å": "C1 0.00 0.00 1.44; H2 -0.95 -0.53 1.82; H3 0.53 0.29 2.36; Ir(s) -1.65 -0.80 -0.14; Ir(s) -0.27 1.53 0.06; Ir(s) 1.10 -0.80 -0.06; I(l) -3.23 1.43 2.66; I(l) -2.70 -3.17 2.65; I(l) -0.23 3.43 2.15"}}, "notes": ["On the clean face, the saddle's mode hardly changes the reacting C–H distance, so it's mainly another motion, such as a turn, a slide or an approach to the slab."], "doubts": ["Some of these results are doubtful; see the notes after them."], "notes_on_the_results": {"doubts": ["In rev-vdW-DF2 1 of 5 starts of CH2* didn't stay as they were. The lowest of those became CH* + H*, 0.34 eV below the given state, which may be short-lived.", "In rev-vdW-DF2 1 of 2 starts of CH2* on the clean face didn't stay as they were. The lowest of those became CH* + H*, 0.62 eV below the given state, which may be short-lived."]}, "run_times": ["a search for a fragment's layers with the learned potential PET-MAD (106 atoms): 1,643 s on 16 vCPUs (AMD EPYC).", "anneals by molecular dynamics, and relaxations with a learned potential, and not DFT (102 atoms): 94 s on one shared H100.", "relaxations with a learned potential, and not DFT (102 atoms): 1 s on one shared H100.", "rev-vdW-DF2 relaxation of a slab in our DFT code, 4 runs (102 atoms): 122 to 222 s each on 16 vCPUs (AMD EPYC).", "rev-vdW-DF2 single point on a slab in our DFT code, with a search for lower electronic states, 3 runs (102 to 105 atoms): 68 to 807 s each on 16 vCPUs (AMD EPYC, Intel Xeon).", "a search for a fragment's poses with the learned potential PET-MAD (99 atoms): 127 s on 16 vCPUs (AMD EPYC).", "a search for a step's saddles with the learned potential PET-MAD, 2 runs (99 to 105 atoms): 957 to 1,633 s each on 16 vCPUs (AMD EPYC).", "a search for a fragment's poses among spectators with the learned potential PET-MAD (105 atoms): 271 s on 16 vCPUs (AMD EPYC).", "rev-vdW-DF2 search for a saddle and its ends in our DFT code, with the learned potential PET-MAD choosing the steps (105 atoms): 2,193 s on 16 vCPUs (Intel Xeon).", "r²SCAN+rVV10 single point on a slab in our DFT code, with a search for lower electronic states, 2 runs (102 to 105 atoms): 312 to 394 s each on 16 vCPUs (AMD EPYC, Intel Xeon).", "optB88-vdW single point on a slab in our DFT code, with a search for lower electronic states, 2 runs (102 to 105 atoms): 91 to 108 s each on 16 vCPUs (AMD EPYC).", "RPBE single point on a slab in our DFT code, with a search for lower electronic states, 2 runs (102 to 105 atoms): 72 to 91 s each on 16 vCPUs (AMD EPYC).", "rev-vdW-DF2 force constants of an adsorbate by finite differences in our DFT code (105 atoms): 958 s on 16 vCPUs (Intel Xeon)."]}